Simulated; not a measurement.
{"material": "Ca₀.₅Pb₀.₅TiO₃/KSbO₃ on SrTiO₃(001)", "family": "junctions of perovskite oxides", "design": {"substrate": "SrTiO3", "face": "001", "first": "Ca0.5Pb0.5TiO3", "second": "KSbO3"}, "method": "PAW at 520 eV. Each layer is relaxed in r²SCAN as a strained bulk crystal. Its band edges are those of a dielectric-dependent hybrid, which is PBE0 with its share of exact exchange set once to the inverse of the layer's electronic permittivity in r²SCAN. r²SCAN adds the shifts from a finer k-mesh and from spin–orbit coupling. The potentials at the atoms of an r²SCAN superlattice line up the two layers, whose middles are held while the interfaces relax, and the barriers are the mean of its two interfaces'.", "check_against_measurements": {"summary": "The barrier for holes was compared with five measured junctions (Schafranek et al., 2011; Treske et al., 2015; Baniecki et al., 2017; Kim et al., 2019; Hoffmann et al., 2026), which are too few for a verdict. Two of the five are photoemission values that their authors think 0.3 and 0.4 eV too small, and two more junctions were left out since laboratories disagree. Its mean error was 0.58 eV in a value, more than the measured values' mean size of 0.34 eV, and 0.43 eV in a change between two junctions, which beats predicting no change (0.73 eV) only through one of the five. Two barriers calculated as 1.1 eV were measured as 0.16 and 0.30 eV, and one calculated as −0.54 eV as 0.15 eV. HSE06, which hadn't been chosen beforehand, did better on the same five, with 0.37 eV in a value and 0.16 eV in a change. The barrier for electrons did worse than predicting no change, with a mean error of 1.2 eV on six junctions, whose values were derived from valence offsets and gaps, or from tunnelling fits that their authors call underestimates (Kim et al., 2017 and 2019; Cho et al., 2021). Alloys and the gaps are unchecked.", "properties": {"barrier for holes": {"bar": "missed, with too few cases, an error in a change of 0.43 eV, against a bar of 0.35 and 0.73 for predicting no change, and an error in a value of 0.58 eV, against a bar of 0.17", "least_change_taken_as_resolved": "0.75 eV"}}, "failed": {"barrier for electrons": "an error in a change of 0.83 eV, against a bar of 0.13 and 0.27 for predicting no change"}}, "no_result": "The superlattice has next to no gap in r²SCAN, so electrons cross between its layers, and its potential doesn't give the offsets.", "run_times": ["r²SCAN relaxation of a strained layer in the DFT code, 4 runs (20 atoms): 24 to 76 s each on 16 vCPUs (AMD EPYC).", "r²SCAN bands and permittivity of a strained layer in the DFT code, 2 runs (20 atoms): 67 to 131 s each on 16 vCPUs (AMD EPYC).", "r²SCAN, HSE06, dielectric-dependent hybrid and spin–orbit levels of a strained layer in the DFT code, 2 runs (20 atoms): 138 to 241 s each on 16 vCPUs (AMD EPYC, Intel Xeon).", "r²SCAN relaxation of the superlattice (120 atoms): 619 s on 16 vCPUs (Intel Xeon)."]}